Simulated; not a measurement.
{"formula": "La2Zn15In2", "space_group": "R-3m", "property": "optical response and colour of a metal", "method": {"name": "r²SCAN", "program": "dft", "known_error": "In our tests on 21 metals, its reflectance near 633 nm missed the measured one by 4 percentage points in the median, but by 19 to 28 in copper, TiN and AuAl₂, and in an earlier test by 38 in VN."}, "notes": ["The spectrum is that of independent particles, without local fields or spin–orbit coupling. The free electrons' damping isn't calculated, but taken as 0.1 eV. The transitions between bands are smeared by 0.1 eV, and their lifetimes, which would smooth peaks and dips, are left out.", "A reflectance is a flat surface's at normal incidence, and the colour is that of its mirror reflection in daylight. They and ε are means over polarisations. The film is free-standing and has that mean ε, and the sunlight is AM1.5G. The sphere is far smaller than the wavelength, and a value for a range is a mean over photon energy.", "r²SCAN misplaces the f levels of La, so the transitions from or to them are unreliable.", "The lowest plasmon is taken as the first energy at which ε₁ rises through zero with an ε₂ under 2, or under 5 if that zero is sharp. The strongest peak of energy loss can lie far higher. Over 8 eV ε₁ often grazes zero, so the plasmon can be many eV wide, and another zero could have counted. Its energy hasn't been tested against measurement."], "structure": {"cell": {"a": 9.212, "c": 13.34}, "sites": [["La", "6c", 0, 0, 0.341], ["Zn", "9d", 0.5, 0, 0.5], ["Zn", "18f", 0.3022, 0, 0], ["Zn", "18h", 0.1602, 0.8398, 0.4895], ["In", "6c", 0, 0, 0.1039]], "relaxed_in": "r²SCAN", "starting_structure": "a calculated one from the Alexandria database"}, "values": {"unscreened_plasma_energy_of_free_electrons_eV": 4.12, "least_unscreened_plasma_energy_over_polarisations_eV": 3.86, "polarisation_of_plasmon_and_onset": "along c", "lowest_plasmon_eV": 12.34, "interband_onset_eV": null, "reflectance_percent": {"450 nm": 71, "550 nm": 70, "633 nm": 68, "650 nm": 67}, "permittivity_at_633_nm": {"ε1": -6.5, "ε2": 43}, "interband_ε2": {"0.5 eV": 60, "0.75 eV": 48, "1 eV": 49, "1.25 eV": 47, "1.5 eV": 48, "2 eV": 42, "3 eV": 16, "5 eV": 5.1}, "plasmonic_quality_−ε1/ε2_at_633_nm": 0.15, "colour_CIELAB": {"L*": 87, "a*": -2, "b*": 0, "C*": 2}, "sunlight_absorbed_by_an_opaque_piece_percent": 32, "daylight_through_a_10_nm_film_percent": 10, "width_of_hyperbolic_range_eV": 0.0, "absorption_of_a_small_sphere_in_water_um2_per_um3": {"400 to 700 nm": 8.6, "700 to 1350 nm": 2.9}, "mean_interband_ε2_from_800_to_2500_nm": 49}, "ground_state": {"method": "r²SCAN", "program": "dft", "energy_above_hull_meV_per_atom": 46, "magnetic_order": "none"}, "notes_on_the_results": {"notes": ["The free electrons' plasma energy is 4.12 eV (3.9 across c and 4.6 along c). The plasmon is given for light polarised along c, where the crystal conducts best. That polarisation's ε₁ first rises through zero at 0.93 eV, but with an ε₂ of 38 that is too damped to count as a plasmon. The lowest zero that is sharp, or has little loss, is the plasmon at 12.34 eV.", "For light polarised along c, the ε₂ of the transitions between bands is already over 1 at 0.3 eV, the lowest energy that is looked at, so no onset is given. A clear window, in which it stays under 1 just above the plasmon, is looked for only where the plasmon lies under 5 eV.", "The absorption of a small sphere of it in water has no strong, clear peak between 0.5 and 5 eV, but rises to 62 μm² per μm³ by 5 eV. The sphere's plasmon needs ε₁ near −3.5 and a small ε₂.", "From 1.57 eV to 1.88 eV, ε₁ is negative for one polarisation and positive for another, and that is the widest of several such stretches. But to count as hyperbolic it has to be larger in size than ε₂ in both, and no such range is 0.05 eV wide. Within that stretch it comes nearest at 1.80 eV, where ε is −4.2 + 46i across c and 4.4 + 45i along c."]}, "run_times": {"this_property": ["r²SCAN single point with independent-particle optics (19 atoms, 200 k-points, 237 bands, k·p interpolation between the k-points): 7.3 min on 4 vCPUs (Intel Xeon)."]}}